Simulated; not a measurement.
{"formula": "SrSn4", "space_group": "Cmcm", "property": "shifts of the vibrations at Γ with pressure", "method": {"name": "harmonic modes at Γ, from force constants by perturbation theory in r²SCAN, in cells with 2% less and more volume, with the shape and atoms relaxed", "program": "The DFT code, with our own scripts for the modes and their slopes", "known_error": "In our only test on a metal, Sb, the slope was nearly twice the measured one, while in 14 insulators without moments, half of 62 measured slopes, all under 10 cm⁻¹ per GPa, were met within 0.4."}, "notes": ["A Grüneisen parameter is −d ln ν/d ln V, and a slope is that times the frequency over the bulk modulus, both at zero pressure and 0 K.", "Under 50 cm⁻¹ neither a Grüneisen parameter nor a slope counts as a value, since a small error in the forces can change them much.", "In our tests, two codes' Grüneisen parameters differed by up to 0.15 for lines above 170 cm⁻¹, and mostly by up to 0.4 for those from 90 to 150, and none under 90 was compared. For a line near 90 cm⁻¹ that pressure softens fast, they were −5.9 and −4.4.", "In our tests on 20 non-magnetic metals in r²SCAN, 1.5 times the k-points along each axis changed the highest line's Grüneisen parameter by 3% or less in 18, and by 10 and 14% in the other two.", "The k-points can move a metal's low modes far: in our tests a denser mesh raised one by half in one metal, and made a large imaginary one real in another.", "The values leave out spin–orbit coupling.", "The remaining notes are on the crystal's structure and ground state.", "r²SCAN puts grey tin, the reference for Sn, about 0.1 eV per atom too far below white tin, the metal (against the real difference in Mehl et al., arXiv:2010.07168). So a metal's formation energy can be about 0.1 eV too high for each Sn atom, as our fit to measured intermetallics also finds, with a wide scatter. That changes its energy above the hull only where elemental Sn is a competing phase."], "caution": "Some of these results are doubtful; see the notes after them.", "structure": {"cell": {"a": 4.616, "b": 17.553, "c": 7.158}, "sites": [["Sr", "4c", 0, 0.3877, 0.25], ["Sn", "4a", 0, 0, 0], ["Sn", "4c", 0, 0.5893, 0.25], ["Sn", "8f", 0, 0.1957, 0.0472]], "relaxed_in": "r²SCAN", "starting_structure": "a measured one from the Crystallography Open Database"}, "values": {"highest_mode_slope_cm-1_per_GPa": 3.5, "highest_mode_gruneisen_parameter": 1.0, "least_gruneisen_parameter_of_modes_from_50_cm-1": 0.7, "modes": [{"frequency_cm-1": 31, "symmetry": "B1u", "allowed_in": "infrared", "gruneisen_parameter": null, "slope_cm-1_per_GPa": null, "kinetic_energy_and_motion": "Sn 94%"}, {"frequency_cm-1": 46, "symmetry": "Au", "allowed_in": "neither Raman nor infrared", "gruneisen_parameter": null, "slope_cm-1_per_GPa": null, "kinetic_energy_and_motion": "Sn 100%"}, {"frequency_cm-1": 47, "symmetry": "B2u", "allowed_in": "infrared", "gruneisen_parameter": null, "slope_cm-1_per_GPa": null, "kinetic_energy_and_motion": "Sn 88%"}, {"frequency_cm-1": 51, "symmetry": "B1u", "allowed_in": "infrared", "gruneisen_parameter": 1.8, "slope_cm-1_per_GPa": 2.1, "kinetic_energy_and_motion": "Sn 97%"}, {"frequency_cm-1": 54, "symmetry": "B3g", "allowed_in": "Raman", "gruneisen_parameter": 0.7, "slope_cm-1_per_GPa": 0.8, "kinetic_energy_and_motion": "Sn 77%, Sr 23%"}, {"frequency_cm-1": 67, "symmetry": "B3u", "allowed_in": "infrared", "gruneisen_parameter": 2.6, "slope_cm-1_per_GPa": 4.0, "kinetic_energy_and_motion": "Sn 100%"}, {"frequency_cm-1": 68, "symmetry": "B2u", "allowed_in": "infrared", "gruneisen_parameter": 3.9, "slope_cm-1_per_GPa": 6.0, "kinetic_energy_and_motion": "Sn 100%"}, {"frequency_cm-1": 71, "symmetry": "Ag", "allowed_in": "Raman", "gruneisen_parameter": 1.9, "slope_cm-1_per_GPa": 3.1, "kinetic_energy_and_motion": "Sn 75%, Sr 25%"}, {"frequency_cm-1": 71, "symmetry": "B1u", "allowed_in": "infrared", "gruneisen_parameter": 1.6, "slope_cm-1_per_GPa": 2.5, "kinetic_energy_and_motion": "Sn 98%"}, {"frequency_cm-1": 72, "symmetry": "B3u", "allowed_in": "infrared", "gruneisen_parameter": 3.1, "slope_cm-1_per_GPa": 5.0, "kinetic_energy_and_motion": "Sn 86%"}, {"frequency_cm-1": 74, "symmetry": "B3g", "allowed_in": "Raman", "gruneisen_parameter": 2.2, "slope_cm-1_per_GPa": 3.7, "kinetic_energy_and_motion": "Sn 96%"}, {"frequency_cm-1": 75, "symmetry": "B1g", "allowed_in": "Raman", "gruneisen_parameter": 2.3, "slope_cm-1_per_GPa": 3.9, "kinetic_energy_and_motion": "Sn 100%"}, {"frequency_cm-1": 75, "symmetry": "Au", "allowed_in": "neither Raman nor infrared", "gruneisen_parameter": 2.1, "slope_cm-1_per_GPa": 3.6, "kinetic_energy_and_motion": "Sn 100%"}, {"frequency_cm-1": 80, "symmetry": "B1u", "allowed_in": "infrared", "gruneisen_parameter": 2.3, "slope_cm-1_per_GPa": 4.3, "kinetic_energy_and_motion": "Sn 95%"}, {"frequency_cm-1": 82, "symmetry": "B2u", "allowed_in": "infrared", "gruneisen_parameter": 2.1, "slope_cm-1_per_GPa": 4.0, "kinetic_energy_and_motion": "Sn 100%"}, {"frequency_cm-1": 82, "symmetry": "B1g", "allowed_in": "Raman", "gruneisen_parameter": 2.4, "slope_cm-1_per_GPa": 4.5, "kinetic_energy_and_motion": "Sr 59%, Sn 41%"}, {"frequency_cm-1": 97, "symmetry": "B3g", "allowed_in": "Raman", "gruneisen_parameter": 1.6, "slope_cm-1_per_GPa": 3.5, "kinetic_energy_and_motion": "Sn 98%"}, {"frequency_cm-1": 97, "symmetry": "Ag", "allowed_in": "Raman", "gruneisen_parameter": 2.3, "slope_cm-1_per_GPa": 5.1, "kinetic_energy_and_motion": "Sn 96%"}, {"frequency_cm-1": 107, "symmetry": "B2g", "allowed_in": "Raman", "gruneisen_parameter": 2.0, "slope_cm-1_per_GPa": 5.0, "kinetic_energy_and_motion": "Sn 100%"}, {"frequency_cm-1": 112, "symmetry": "Ag", "allowed_in": "Raman", "gruneisen_parameter": 1.7, "slope_cm-1_per_GPa": 4.3, "kinetic_energy_and_motion": "Sr 71%, Sn 29%"}, {"frequency_cm-1": 115, "symmetry": "B2u", "allowed_in": "infrared", "gruneisen_parameter": 1.6, "slope_cm-1_per_GPa": 4.3, "kinetic_energy_and_motion": "Sr 61%, Sn 39%"}, {"frequency_cm-1": 118, "symmetry": "B3u", "allowed_in": "infrared", "gruneisen_parameter": 2.2, "slope_cm-1_per_GPa": 5.9, "kinetic_energy_and_motion": "Sr 71%, Sn 29%"}, {"frequency_cm-1": 123, "symmetry": "B3g", "allowed_in": "Raman", "gruneisen_parameter": 2.1, "slope_cm-1_per_GPa": 5.8, "kinetic_energy_and_motion": "Sr 72%, Sn 28%"}, {"frequency_cm-1": 123, "symmetry": "B1g", "allowed_in": "Raman", "gruneisen_parameter": 2.2, "slope_cm-1_per_GPa": 6.1, "kinetic_energy_and_motion": "Sn 59%, Sr 41%"}, {"frequency_cm-1": 133, "symmetry": "B1u", "allowed_in": "infrared", "gruneisen_parameter": 2.1, "slope_cm-1_per_GPa": 6.3, "kinetic_energy_and_motion": "Sr 69%, Sn 31%"}, {"frequency_cm-1": 146, "symmetry": "Ag", "allowed_in": "Raman", "gruneisen_parameter": 0.8, "slope_cm-1_per_GPa": 2.5, "kinetic_energy_and_motion": "Sn 99%"}, {"frequency_cm-1": 154, "symmetry": "B2u", "allowed_in": "infrared", "gruneisen_parameter": 1.0, "slope_cm-1_per_GPa": 3.5, "kinetic_energy_and_motion": "Sn 89%"}], "bulk_modulus_GPa": 44, "percent_change_of_axes_for_1_percent_of_volume": {"a": 0.2, "b": 0.37, "c": 0.42}}, "ground_state": {"method": "r²SCAN", "program": "dft", "energy_above_hull_meV_per_atom": 69, "magnetic_order": "none"}, "notes_on_the_results": {"notes": ["If it's really a metal, free electrons largely hide the infrared lines.", "A separate calculation of its harmonic spectrum, by frozen waves, found no imaginary mode at its own wavevectors."]}, "run_times": {"this_property": ["r²SCAN relaxation in a fixed cell, 8 runs (10 atoms, 360 k-points): from 9 s (1 step) to 22 s (3 steps) on 16 vCPUs (AMD EPYC), summing to 2.1 min.", "r²SCAN DFPT Γ-point phonons with their ground state, 3 runs (10 atoms, 360 k-points): 17 to 22 min each on 16 vCPUs (AMD EPYC), summing to 59 min.", "Together these used 16 vCPU-hours."]}}